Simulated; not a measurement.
{"material": "I4/mmm In(101) on P4/mmm TiAl(101)", "family": "joints between two conductors", "design": {"substrate": "TiAl", "film": "In", "fit": 1}, "method": "One abrupt interface between two stoichiometric slabs in vacuum, at 0 K, with the film strained to the substrate. Indices are on the axes of each space group's standard setting. Each crystal was relaxed beforehand in r²SCAN+rVV10 in VASP. The learned potential PET-MAD ranked its faces and endings, and with D3 chose the arrangement, and but for magnetic metals and some other magnets set the film's thinning and inner displacements and each slab's far face, which DFT holds as they are. r²SCAN+rVV10 in our DFT code (PAW, 480 eV, dipole correction) relaxed up to 6 Å on each side of the interface, and the same atoms of each slab alone, for up to three pairs of endings. The values are those of the pair with the highest work of separation less the cost of its two cuts, which is the potential's less what the bare slabs gain in DFT.", "check_against_measurements": {"summary": "The works were compared with published values for 30 pairs. The 6 pairs of solid elements, whose values rest on estimated surface energies, were 0.27 J/m² off (root mean square), but the 24 of a metal on a carbide, nitride or boride, mostly measured as liquid drops and then raised by 28% (the median by which the solid metals' calculated surface energies exceed their liquids' measured surface tensions), were 1.3 J/m² too high on average, and their differences hardly beat predicting none (1.15 against 1.26 J/m²). The work functions of 41 faces, nearly all of elements, were 0.31 eV off, and 0.11 eV too low on average. Works between other compounds, and the distance, are unchecked. About a fifth of the library was added after this comparison: most of its magnets, ordered alloys and semimetals, every crystal of over 24 atoms, and those with Pr, Nd or a noble gas.", "properties": {"work of separation": {"bar": "missed, with an error in a change of 1.18 J/m², against a bar of 0.45 and 1.44 for predicting no change", "least_change_taken_as_resolved": "1.45 J/m²"}, "contact potential": {"bar": "missed, with an error in a change of 0.41 eV, against a bar of 0.30 and 0.82 for predicting no change", "least_change_taken_as_resolved": "0.45 eV"}}}, "warnings": ["Nothing tests how far the two crystals would react in time, or whether this interface could be grown. Other faces, endings or oxygen contents can give very different values."], "caution": "Some of these results are doubtful; see the notes after them.", "substrate": {"formula": "TiAl", "space_group": "P4/mmm", "face": "(101)", "cells_in_the_ending": 1, "outer_planes_before_relaxing": "TiAl, TiAl at 2.3 Å", "on_the_relaxed_bare_face": "each element's outermost atom lies at a depth of 0.0 Å for Al and 0.1 Å for Ti", "bare_work_function_eV": 4.4}, "film": {"formula": "In", "space_group": "I4/mmm", "face": "(101)", "cells_in_the_ending": 1, "outer_planes_before_relaxing": "In, In at 2.7 Å", "note": "The lattice lengths are the unstrained crystal's, and the bare levels the strained film's.", "bare_work_function_eV": 3.97}, "fit": "3 cells of In(101) on 2 of TiAl(101), with [13-1] along [010], in 27.7 Å² and 35 atoms; the film is strained by −0.9% and −2.2% in the plane and +2.7% along its normal", "values": {"work_of_separation_J_per_m2": 2.09, "shortest_distance_across_A": 2.73, "contact_potential_eV": -0.42}, "standard_errors": {}, "definitions": {"work_of_separation_J_per_m2": "The energy to part the interface into two relaxed slabs, with the film still strained.", "shortest_distance_across_A": "The shortest distance between an atom of the substrate and one of the film.", "contact_potential_eV": "The film's work function less the substrate's, on the bare faces that join."}, "search": ["the learned potential PET-MAD, with D3's dispersion, relaxed 32 placings, and has a work of separation of 2.17 J/m² for this one", "TiAl ends, before relaxing and in one cell of its face, in TiAl, TiAl at 2.3 Å", "TiAl's (101) is (111) on the fcc-like axes that are often used for it"], "other_endings": [], "bonding": "shortest distance across 2.73 Å (In–Al, the film's atom first); contacts within 1.17 times their covalent radii and 0.7 Å of both atoms' shortest: In–Al 7.2 per nm² at 2.73–2.83 Å, In–Ti 21.7 per nm² at 2.91–3.42 Å", "structure": {"cell_A": [[-5.612, 0.0, 0.0], [-2.806, -4.936, 0.0], [0.0, 0.0, 36.0]], "symbols": "Ti Al Ti Al Ti Al Ti Al Ti Al Ti Al Ti Al Ti Al Ti Al Ti Al In In In In In In In In In In In In In In In", "substrate_atoms": 20, "positions_from_the_learned_potential_A": [[-5.61, -1.43, 6.7], [-4.21, -3.88, 6.58], [-5.61, -4.78, 8.98], [-4.21, -2.31, 8.96], [-5.61, -3.19, 11.27], [-4.21, -0.72, 11.27], [-5.61, -1.59, 13.56], [-4.21, -4.07, 13.59], [-2.79, -0.03, 15.93], [-4.21, -2.47, 15.85], [-2.81, -1.43, 6.7], [-7.02, -3.88, 6.58], [-2.81, -4.78, 8.98], [-1.4, -2.31, 8.96], [-2.81, -3.19, 11.27], [-1.4, -0.72, 11.27], [-2.81, -1.59, 13.56], [-7.02, -4.09, 13.56], [-5.63, -0.03, 15.93], [-7.02, -2.53, 15.7], [-1.38, -2.1, 29.42], [-5.11, -2.11, 26.68], [-0.43, -0.47, 23.98], [-6.97, -2.43, 21.23], [-4.22, -3.83, 18.37], [-4.19, -0.45, 29.42], [-2.31, -0.47, 26.68], [-6.04, -3.76, 23.98], [-4.17, -0.77, 21.32], [-1.42, -2.03, 18.33], [-4.19, -3.74, 29.42], [-2.31, -3.76, 26.68], [-3.23, -2.12, 23.98], [-4.17, -4.06, 21.28], [-4.22, -0.55, 18.42]], "relaxed_positions_A": [[-5.61, -1.43, 6.7], [-4.21, -3.88, 6.58], [-5.61, -4.78, 8.98], [-4.21, -2.31, 8.96], [-5.61, -3.19, 11.27], [-4.21, -0.72, 11.27], [-5.62, -1.63, 13.57], [-4.21, -4.09, 13.59], [-2.8, -0.05, 15.91], [-4.22, -2.48, 15.84], [-2.81, -1.43, 6.7], [-7.02, -3.88, 6.58], [-2.81, -4.78, 8.98], [-1.4, -2.31, 8.96], [-2.81, -3.19, 11.27], [-1.4, -0.72, 11.27], [-2.81, -1.63, 13.57], [-7.02, -4.1, 13.58], [-5.64, -0.04, 15.91], [-7.02, -2.54, 15.75], [-1.23, -2.24, 29.56], [-4.96, -2.25, 26.82], [-0.27, -0.61, 24.12], [-6.99, -2.34, 21.36], [-4.21, -3.77, 18.37], [-4.04, -0.59, 29.56], [-2.16, -0.6, 26.82], [-5.89, -3.9, 24.12], [-4.2, -0.69, 21.36], [-1.42, -1.92, 18.41], [-4.04, -3.88, 29.56], [-2.16, -3.9, 26.82], [-3.08, -2.26, 24.12], [-4.19, -3.96, 21.35], [-4.22, -0.48, 18.42]], "largest_force_eV_per_A": 0.014}, "notes_on_the_results": {"warnings": ["The joined cell has rearranged, moving an atom of In in In by 2.1 Å, and another search could end elsewhere.", "The calculated cell of In differs in shape from its measured one by over 5%, so the fit and the strains may not be the real crystal's."]}, "run_times": ["structure search with the learned potential PET-MAD and D3 (35 atoms): 71 s on 16 vCPUs (AMD EPYC).", "r²SCAN+rVV10 relaxation of a slab in our DFT code, 3 runs (15 to 35 atoms): 18 to 80 s each on 16 vCPUs (AMD EPYC).", "r²SCAN+rVV10 single point of a slab in our DFT code, 3 runs (15 to 35 atoms): 14 to 148 s each on 16 vCPUs (AMD EPYC, Intel Xeon)."]}